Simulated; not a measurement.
{"formula": "PbPdF5", "space_group": "C2/c", "property": "relaxed structure and formation energy", "method": {"name": "r²SCAN", "program": "dft", "known_error": "On oxides and halides in our tests, it missed measured formation enthalpies by 0.07 eV per atom and volumes by 1% on average. Its competing phases and elements may have used any of our builds. Put on one zero, their energies agreed within 0.13 meV per atom in nine of ten, but about one magnetic run in fifty ended in another state."}, "notes": ["The values with spin–orbit coupling rest on a further run, with no atom moved and the spins started along c. All the others leave it out. In our tests on four compounds of Pb, formation energies lay 0.12 eV per atom below measured enthalpies on average without the coupling, and 0.03 below with it.", "The hull is built from a list of measured and predicted phases of these elements, in the same method. Most of those were relaxed by a learned potential and then loosely by DFT, which in a few left the potential's cell as it was.", "In our tests the cohesive energies of 22 transition metals missed by 0.4 eV per atom on average, and a compound carries its elements' errors in proportion.", "Without spin–orbit coupling, which lowers free atoms of Tl, Pb, Bi and Po, the cohesive energy is too high.", "A label such as F1 counts that element's sites, in the structure's order.", "The formation energy is relative to fcc Pb, fcc Pd (ferromagnetic in r²SCAN, unlike the real metal; the moments lower that metal by about 10 meV per Pd atom) and F₂ molecules.", "r²SCAN can choose the wrong magnetic order, or give one to a crystal that really has none."], "caution": "Some of these results are doubtful; see the notes after them.", "structure": {"cell": {"a": 8.591, "b": 5.899, "c": 8.674, "beta": 111.57}, "sites": [["Pb", "4e", 0, 0.483, 0.25], ["Pd", "4a", 0, 0, 0], ["F", "4e", 0, 0.0625, 0.25], ["F", "8f", 0.1, 0.3039, 1.0328], ["F", "8f", 0.21, 0.1501, 0.624]], "relaxed_in": "r²SCAN", "before_relaxation": {"source": "a calculated one from the Alexandria database", "space_group": "C2/c", "cell": {"a": 9.655, "b": 6.708, "c": 8.57, "beta": 115.96}, "sites": [["Pb", "4e", 0, 0.4486, 0.25], ["Pd", "4a", 0, 0, 0], ["F", "4e", 0, 0.0632, 0.25], ["F", "8f", 0.0079, 0.2966, 0.9776], ["F", "8f", 0.228, 0.0135, 0.6142]]}}, "values": {"formation_energy_eV_per_atom": -1.95, "energy_above_hull_meV_per_atom": 15, "cohesive_energy_eV_per_atom": 3.57, "band_gap_eV": 1.31, "gap_is_direct": false, "least_direct_gap_eV": 1.35, "density_g_per_cm3": 6.64, "volume_Å3_per_atom": 14.6, "magnetic_order": "antiferromagnetic", "kind_of_order_is_decided_in_this_method": true, "net_moment_μB_per_formula_unit": 0.0, "formation_energy_with_spin_orbit_eV_per_atom": -1.897, "band_gap_with_spin_orbit_eV": 1.28, "dimensions_of_bonding": 3, "is_polar": false, "nearest_neighbours_Å": {"Pd–F": 1.94, "Pb–F": 2.45}, "neighbours": {"Pb": "7 F at 2.45 to 2.61 Å", "Pd": "6 F (2 at 1.94, 2 at 1.96 and 2 at 2.20 Å)", "F1": "2 Pd at 2.20 Å (161° apart) and 1 Pb at 2.48 Å", "F2": "1 Pd at 1.96 Å and 2 Pb at 2.57 and 2.61 Å", "F3": "1 Pd at 1.94 Å and 1 Pb at 2.45 Å (Pd–F–Pb 133°)"}, "shortest_distances_of_other_pairs_Å": {"Pb–Pd": 3.58}, "lowest_mixture_of_other_formulas": [{"formula": "PbPdF6", "space_group": "R-3", "share_of_atoms": 0.49, "formation_energy_eV_per_atom": -1.941, "structure_is_from": "our own calculations"}, {"formula": "Pb8Pd3F24", "space_group": "P-1", "share_of_atoms": 0.357, "formation_energy_eV_per_atom": -2.234, "structure_is_by_analogy": true}, {"formula": "PdF2", "space_group": "Pa-3", "share_of_atoms": 0.153, "formation_energy_eV_per_atom": -1.412, "structure_is_from": "the Materials Project"}], "energy_above_that_mixture_meV_per_atom": 15}, "notes_on_the_results": {"notes": ["DFT reaches this structure both by itself and after a learned potential has taken the relaxation's first steps. No distortion of lower symmetry was looked for, except any that an order of spins or orbitals brings, so the crystal may be unstable against one.", "The crystal's relaxation moved far from the starting structure.", "Through its 7 F, Pb shares edges with 2 Pb and 2 Pd, and corners with 4 Pd. Through its 6 F, Pd shares edges with 2 Pb, and corners with 4 Pb and 2 Pd (Pd–F–Pd 161°).", "The PdF₂ in the mixture lies 2 meV per atom below its usual form, which is in space group P4_2/mnm (COD 2310524).", "Another structure of this formula, one built by analogy with a form of BaPdF₅, in space group P-1, lies 2 meV per atom below the crystal, which counts as a tie, and its volume is about 3% smaller.", "The band gap is indirect, from the zone-boundary point k = (0, 0, 0.5) to the zone-boundary point k = (1, 0, −0.5). The least direct gap lies at the zone-boundary point k = (0.5, 0.5, −0.5). Here k is in the reciprocal axes of the conventional cell.", "Without a U, the gap in r²SCAN of a compound with moments on an open d shell can be several times too narrow."]}, "run_times": {"relaxation_and_ground_state": ["The learned potential PET-MAD, first guess at the structure, which DFT may not use (14 atoms): 18 s on 4 vCPUs (AMD EPYC).", "r²SCAN single point, 17 runs (14 atoms): from 7 s (96 k-points, light settings) to 21 s (75 k-points, spin-polarised, light settings) on 4 vCPUs, summing to 3.2 min.", "r²SCAN single point, 30 runs: from 8 s (14 atoms, 240 k-points) to 32 s (28 atoms, 48 k-points, spin-polarised, light settings) on 16 vCPUs (Intel Xeon), summing to 8.4 min.", "r²SCAN relaxation, 27 runs: from 9 s (14 atoms, 48 k-points, 8 steps) to 3.3 min (28 atoms, 60 k-points, spin-polarised, 19 steps) on 16 vCPUs (Intel Xeon), summing to 17 min.", "r²SCAN single point with band energies, 2 runs (14 atoms, 192 k-points, spin-polarised): 27 s (bands at 43 k-points) and 35 s (bands at 180 k-points) on 16 vCPUs (Intel Xeon).", "r²SCAN single point with band energies (14 atoms, 30 k-points, bands at 13 k-points, spin-polarised): 9 s on 4 vCPUs (AMD EPYC).", "r²SCAN+SOC single point with band energies (14 atoms, 30 k-points, bands at 13 k-points): 17 s on 16 vCPUs (Intel Xeon).", "Together these used 7.4 vCPU-hours."]}}